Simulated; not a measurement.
{"formula": "Cu3PS4", "space_group": "Pmn2_1", "property": "point defect", "of": {"defect": "Zn on Cu's site", "site": ["Cu", "2a", 0, 0.1514, 0]}, "method": {"name": "DD-RSH-CAM supercell at one k-point, with the atoms held where r²SCAN left them after a search in PBEsol, and corrected for its size", "program": "VASP 6.6.1, with our DFT code for the band gap and the permittivities, and pydefect 0.10.1 for the correction", "known_error": "Seventeen donors' levels were 0.19 eV from measured ones on average, but the six deeper than 0.1 eV were 0.4 off and the worst 1.7."}, "notes": ["Only the nearest neighbours are listed, so longer bonds may be left out.", "The remaining notes are on the crystal's structure and ground state.", "r²SCAN puts Cu's and Ag's filled d levels too high, so such a compound's gap is typically 0.6 to 1.1 eV too narrow, and can close."], "caution": "Some of these results are doubtful; see the notes after them.", "structure": {"cell": {"a": 7.22, "b": 6.291, "c": 6.038}, "sites": [["Cu", "2a", 0, 0.1514, 0], ["Cu", "4b", 0.2471, 0.3248, 0.4924], ["P", "2a", 0, 0.8256, 0.5027], ["S", "2a", 0, 0.1355, 0.6231], ["S", "2a", 0, 0.8213, 0.158], ["S", "4b", 0.2372, 0.668, 0.6183]], "relaxed_in": "r²SCAN", "starting_structure": "a measured one from the Crystallography Open Database"}, "values": {"host_band_gap_eV": 2.59, "stable_charges": [1, -1], "further_charges_may_be_stable": true, "transition_levels": [{"charges": "+1/-1", "above_valence_band_eV": 2.3, "below_conduction_band_eV": 0.29}]}, "ground_state": {"method": "r²SCAN", "program": "our DFT code", "energy_above_hull_meV_per_atom": 0, "magnetic_order": "none"}, "notes_on_the_results": {"notes": ["Charges from +1 to −1 were calculated, in a supercell of 64 atoms whose images lie 11.3 Å apart. There, at one mean-value k-point, away from Γ, VASP relaxed ten defect structures with PBEsol, and then, with r²SCAN, the best at each charge that the defect held. A relaxation stops, often at its first step in the second functional, once it is predicted to gain under 4 meV more in the first or 8 meV in the second, and that gain is counted. One that runs out of steps may have up to 50 meV left. The size correction (after Kumagai and Oba) uses a static permittivity of 9.6 to 10.2 by axis. Of two sites it is on the one that is lowest at a charge of +1, by 0.01 eV in PBEsol. Its other charges were started only there, and on another site its levels may differ.", "VASP then ran DD-RSH-CAM on three of the defect's structures and on the perfect cell, with the atoms held. Those are the states that were stable in r²SCAN or might become so, and the hybrid hasn't tested any other charge. The valence-band top is the perfect cell's highest level, moved by r²SCAN's step from its k-point to the true top, and the gap of 2.6 eV is DD-RSH-CAM's by our DFT code. DD-RSH-CAM's share of exact exchange falls from 100% at short range to 12% at long range, which is the inverse of the crystal's electronic permittivity, and is half way between at 0.4 Å. In our tests DD-RSH-CAM gives Cu₂O its measured gap, but makes those of CuCl, CuBr and CuI 0.5 to 0.8 eV too wide.", "As the Fermi level rises through the gap, the defect's charge goes from +1 to −1. (+1/−1) lies 2.30 eV above the valence-band top and 0.29 eV below the conduction-band bottom. It takes more than one electron at once, but there the charge 0 lies 0.01 eV higher, so near that a negative U isn't shown.", "Counting from the valence-band top, the study from r²SCAN's energies, in HSE06's gap of 2.2 eV, has (+1/0) at 1.69 eV; (0/−1) at 1.82 eV. That puts (+1/0) 0.55 eV and (0/−1) 0.43 eV below HSE06's conduction-band bottom.", "At a charge of +1, it has 4 S at 2.33 to 2.39 Å, where Cu had 4 S at 2.28 to 2.32 Å. At a charge of −1, it has 4 S at 2.22 to 2.33 Å, where Cu had 4 S at 2.28 to 2.32 Å.", "At a charge of −1, DD-RSH-CAM leaves a force of 0.8 eV/Å, net of any in the perfect cell, on an atom, so that state might gain up to some tenths of an eV by relaxing."]}, "run_times": {"this_property": ["Our DFT code, r²SCAN DFPT permittivity and Born charges with their ground state (16 atoms, 96 k-points, further k-points of its own for the field's response): 66 s on 16 vCPUs (AMD EPYC).", "Our DFT code, RPA@r²SCAN dielectric matrix at one q-point with its ground state (16 atoms, 2 k-points, 1,144 empty bands, 150 eV screening cutoff): 22 s on 16 vCPUs (AMD EPYC).", "Our DFT code, DD-RSH-CAM single point (16 atoms, 54 k-points): 76 s on 16 vCPUs (AMD EPYC).", "Our DFT code, DD-RSH-CAM's screened stand-in single point with band energies (16 atoms, 54 k-points, bands at 3 k-points): 1.9 min on 16 vCPUs (AMD EPYC).", "Our DFT code, r²SCAN single point (16 atoms, 36 k-points): 8 s on 4 vCPUs (AMD EPYC).", "Our DFT code, HSE06 single point with band energies (16 atoms, 54 k-points, bands at 3 k-points): 85 s on 16 vCPUs (AMD EPYC).", "Our DFT code, r²SCAN single point with band energies (16 atoms, 64 k-points, bands at 4 k-points): 13 s on 4 vCPUs (AMD EPYC).", "Our DFT code, r²SCAN DFPT Γ-point phonons, permittivity and Born charges with their ground state (16 atoms, 96 k-points, further k-points of its own for the field's response): 80 s on 16 vCPUs (AMD EPYC).", "pydefect, finite-size charge corrections, 14 runs: 2 to 3 s each on 4 vCPUs, summing to 33 s.", "Its runs, timed or not, include those on the perfect crystal, and the semilocal search for the defect's structures."]}}